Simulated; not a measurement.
{"formula": "La6YSc", "space_group": "P4/mmm", "property": "plasma frequency and Fermi velocity", "method": {"name": "r²SCAN", "program": "The DFT code and BoltzTraP2 26.3.1", "known_error": "In our tests on 28 metals, its plasma frequencies missed the measured ones by 13% in the median and were mostly too high, most of all in the magnets Fe and FeSn, at 1.7 and 2.6 times the measured."}, "notes": ["BoltzTraP2 interpolated the bands from 637 irreducible k-points. The sums over the Fermi surface are at 300 K, without spin–orbit coupling. The plasma frequency is Drude's, unscreened. All electrons are taken to have one mean free path λ, which isn't calculated. Correlations that make electrons heavier are left out.", "These are the figures of the magnetic order that is given, and can change much with that order."], "caution": "The crystal's structure or ground state is in some doubt; see the notes after the results.", "values": {"plasma_frequency_eV": 3.06, "rms_fermi_velocity_1e5_m_per_s": 3.34, "resistivity_times_mean_free_path_1e-16_ohm_m2": 18.6, "lowest_plasma_frequency_eV": 1.95, "highest_plasma_frequency_eV": 3.48, "resistivity_times_mean_free_path_along_best_axis_1e-16_ohm_m2": 14.4, "resistivity_times_mean_free_path_along_worst_axis_1e-16_ohm_m2": 44.8}, "structure": {"cell": {"a": 5.222, "c": 10.378}, "sites": [["La", "1a", 0, 0, 0], ["La", "1b", 0, 0, 0.5], ["La", "4i", 0, 0.5, 0.253], ["Y", "1c", 0.5, 0.5, 0], ["Sc", "1d", 0.5, 0.5, 0.5]], "relaxed_in": "r²SCAN", "starting_structure": "a calculated one from the Alexandria database"}, "ground_state": {"method": "r²SCAN", "program": "dft", "energy_above_hull_meV_per_atom": 31, "magnetic_order": "antiferromagnetic"}, "notes_on_the_results": {"notes": ["The plasma frequency is 3.48 eV in the ab plane and 1.95 along c, with a root mean square of 3.06. On their own k-mesh, these sums have 1.14 states per eV and atom at the Fermi level.", "The resistivity times λ is 14.4 × 10⁻¹⁶ Ω m² in the ab plane and 44.8 along c, with a harmonic mean of 18.6.", "The remaining notes are on the crystal's structure and ground state.", "Only some starts reach its moments, and DFT often gives such a metal moments that the real one lacks, so this one's may not be real."]}, "run_times": {"this_property": ["r²SCAN single point with band energies, 10 runs (16 atoms, 196 k-points, spin-polarised): from 68 s (bands at 30 k-points) to 3.2 min (bands at 320 k-points) on 16 vCPUs (AMD EPYC), summing to 23 min.", "BoltzTraP2, band interpolation and Boltzmann transport, 5 runs (16 atoms): from 6 s (36 bands, 30 irreducible k-points) to 11 s (40 bands, 637 irreducible k-points) on 4 vCPUs, summing to 36 s.", "Together these used 6.1 vCPU-hours."]}}